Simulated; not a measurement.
{"material": "amorphous Sc₀.₈Si₀.₂O₁.₆ on Si", "family": "amorphous insulators on silicon, germanium and other cubic channels", "design": {"channel": "Si", "host": "Sc", "guest": "Si", "share": 0.2, "nitrogen": 0}, "what": "one cell of amorphous Sc₀.₈Si₀.₂O₁.₆", "formula": "Sc32O64Si8", "method": "Quenched from the melt with the learned potential PET-MAD, which also gave the vibrations, and relaxed with its cell in r²SCAN (our DFT code). The gap with vibrations is from one snapshot, so its difference from the gap at rest is noisy. A gap is at Γ. It passes over one filled level for every 20 anions, and up to as many empty ones that are spread over fewer than ten atoms. Our DFT code is version 0.2.0, and VASP is version 6.6.1, in our patched build r10. PET-MAD gives forces in two ways, as the gradient of its energy and by a quicker direct prediction, which needn't agree with it. This cell was quenched with the gradient, and the glasses in the method's own check against measurements with the direct forces. The optical permittivity is from r²SCAN in VASP.", "check_against_measurements": {"summary": "This method failed its check, against internal photoemission from one group on 12 channels and photoemission from seven groups on silicon. Between channels, a change in the insulator's conduction edge over the channel's valence edge was 0.68 eV off (root mean square), where 0.5 was allowed and predicting no change gives 0.70. A change of insulator was 0.69 eV off for electrons, against 0.64, and 0.87 for holes, against 0.92. Without silica, both were about twice as far off as predicting no change. Against internal photoemission, the conduction edges of insulators other than silica lay 0.5 eV too low on silicon, on average, and 0.5 eV too high on germanium. Barriers for holes were 0.7 eV too high on average, and Al₂O₃'s and HfO₂'s on silicon 0.9 to 2.3 eV too high. Nine of the alloy channels weren't compared, SiGe among them. The channel's gap, which the barrier for electrons subtracts, is unchecked, as are the density, the permittivity and the bonds.", "properties": {}}, "caveats": ["By our own rule, a cell is partly crystallised if its cations' strongest Bragg peak is over half a perfect crystal's. Glassy ones have 0.15 to 0.4 of it, and some lie between.", "The hybrid's gaps of these glasses can miss those of real films by about 2 eV either way. Silica's is 9.9 eV against a measured 8.9 (Afanas'ev and Stesmans, 2000)."], "quench_ps": 13.8, "partly_crystallised": false, "density_g_cm3": 3.389, "optical_permittivity_zz": 3.687, "gap_ev": {"r2scan": 4.446, "hse06": 5.676, "dielectric_dependent_pbe0": 6.659, "dielectric_dependent_pbe0_with_vibrations": 6.483}, "cations": {"Sc": {"anions_around": 5.906, "median_bond_angstrom": 2.106}, "Si": {"anions_around": 4.0, "median_bond_angstrom": 1.629}}, "largest_force_left_ev_angstrom": 0.052, "structure_from_learned_potential": {"lattice_angstrom": [[10.95, 0.0, 0.0], [0.0, 10.95, 0.0], [0.0, 0.0, 10.95]], "sites_fractional": [["O", 0.9193, 0.4899, 0.4352], ["O", 0.744, 0.3724, 0.9511], ["Sc", 0.6547, 0.6752, 0.4378], ["O", 0.1733, 0.5234, 0.8569], ["Sc", 0.2612, 0.3338, 0.3169], ["Si", 0.0261, 0.2913, 0.2114], ["O", 0.9858, 0.3913, 0.9366], ["O", 0.5428, 0.7539, 0.0307], ["Si", 0.5444, 0.4718, 0.2634], ["O", 0.438, 0.1967, 0.0468], ["O", 0.4004, 0.5171, 0.9333], ["Si", 0.9887, 0.7473, 0.7633], ["Sc", 0.2356, 0.1699, 0.631], ["O", 0.6589, 0.5671, 0.846], ["O", 0.3708, 0.9744, 0.9751], ["Sc", 0.225, 0.935, 0.3663], ["Sc", 0.5031, 0.8808, 0.8891], ["O", 0.3428, 0.169, 0.3025], ["Sc", 0.7613, 0.3901, 0.486], ["O", 0.6289, 0.0007, 0.5987], ["Sc", 0.2852, 0.6563, 0.8224], ["Si", 0.3973, 0.4109, 0.826], ["Sc", 0.198, 0.9226, 0.8999], ["Sc", 0.0364, 0.3424, 0.5037], ["O", 0.7336, 0.1332, 0.0387], ["Sc", 0.3854, 0.7825, 0.5714], ["O", 0.0371, 0.9534, 0.0088], ["O", 0.9466, 0.6095, 0.8003], ["Si", 0.5649, 0.1128, 0.6748], ["O", 0.8747, 0.9759, 0.3865], ["O", 0.8174, 0.8761, 0.1235], ["Si", 0.1886, 0.6338, 0.2696], ["O", 0.5229, 0.3327, 0.8521], ["Sc", 0.6037, 0.2564, 0.0223], ["O", 0.8967, 0.847, 0.821], ["O", 0.5797, 0.0525, 0.355], ["Sc", 0.9273, 0.8434, 0.2751], ["Sc", 0.6893, 0.3841, 0.7666], ["O", 0.5036, 0.064, 0.8], ["O", 0.2671, 0.758, 0.2906], ["O", 0.9039, 0.128, 0.8702], ["Sc", 0.4883, 0.2113, 0.4149], ["Sc", 0.8485, 0.5385, 0.9475], ["O", 0.4798, 0.6432, 0.513], ["Sc", 0.0415, 0.4334, 0.7629], ["O", 0.6811, 0.2068, 0.6962], ["O", 0.738, 0.5997, 0.0944], ["Sc", 0.6844, 0.7628, 0.1603], ["O", 0.2955, 0.7648, 0.9637], ["O", 0.1058, 0.4964, 0.5956], ["O", 0.9698, 0.5842, 0.0776], ["O", 0.2965, 0.3044, 0.8011], ["Sc", 0.1187, 0.4945, 0.0277], ["Sc", 0.2994, 0.5082, 0.5415], ["O", 0.4947, 0.6002, 0.2029], ["O", 0.8631, 0.0202, 0.625], ["O", 0.5791, 0.3981, 0.1387], ["O", 0.1625, 0.0038, 0.2092], ["O", 0.0413, 0.6499, 0.2914], ["Sc", 0.7528, 0.0925, 0.4657], ["O", 0.0787, 0.262, 0.3446], ["O", 0.6609, 0.2538, 0.4236], ["O", 0.3988, 0.504, 0.7061], ["Sc", 0.3475, 0.0773, 0.1402], ["Sc", 0.5714, 0.5537, 0.0135], ["O", 0.3995, 0.9175, 0.4479], ["O", 0.6907, 0.737, 0.6056], ["O", 0.2033, 0.124, 0.0146], ["O", 0.2198, 0.5268, 0.3693], ["O", 0.2376, 0.6858, 0.5732], ["Sc", 0.0501, 0.6419, 0.4934], ["O", 0.8051, 0.712, 0.3137], ["Sc", 0.573, 0.618, 0.6904], ["Sc", 0.3753, 0.7391, 0.1283], ["O", 0.2409, 0.0476, 0.7709], ["Sc", 0.7528, 0.8849, 0.6961], ["O", 0.6529, 0.4748, 0.6078], ["Sc", 0.8777, 0.5495, 0.2392], ["O", 0.6811, 0.9125, 0.8623], ["O", 0.8778, 0.2376, 0.5072], ["O", 0.254, 0.3236, 0.5037], ["Sc", 0.8738, 0.2505, 0.9988], ["O", 0.4216, 0.9224, 0.2144], ["O", 0.9952, 0.1635, 0.1336], ["Sc", 0.8305, 0.9742, 0.9601], ["O", 0.4444, 0.7641, 0.7476], ["O", 0.446, 0.3948, 0.3456], ["O", 0.0722, 0.8391, 0.4039], ["O", 0.131, 0.7794, 0.7962], ["Si", 0.5032, 0.9288, 0.3395], ["O", 0.4512, 0.1716, 0.5937], ["O", 0.2355, 0.5968, 0.1356], ["Sc", 0.8912, 0.1912, 0.6987], ["O", 0.1483, 0.3568, 0.1553], ["O", 0.5933, 0.8119, 0.3295], ["Sc", 0.0024, 0.9494, 0.5289], ["O", 0.1636, 0.0384, 0.5139], ["O", 0.9726, 0.767, 0.6129], ["O", 0.0704, 0.2537, 0.6687], ["Si", 0.095, 0.0605, 0.0902], ["O", 0.6684, 0.5047, 0.3452], ["O", 0.9004, 0.3633, 0.1919], ["Sc", 0.3581, 0.1462, 0.8845], ["O", 0.8647, 0.3781, 0.7115]]}, "structure_after_r2scan": {"lattice_angstrom": [[10.975, -0.176, -0.151], [-0.176, 10.789, 0.018], [-0.151, 0.018, 11.126]], "sites_fractional": [["O", 0.9095, 0.49, 0.4363], ["O", 0.7509, 0.373, 0.9444], ["Sc", 0.6522, 0.6694, 0.4401], ["O", 0.1783, 0.5302, 0.8524], ["Sc", 0.2587, 0.3285, 0.3215], ["Si", 0.026, 0.2925, 0.2074], ["O", 0.9917, 0.3939, 0.9303], ["O", 0.5477, 0.7525, 0.0353], ["Si", 0.545, 0.4635, 0.2566], ["O", 0.4436, 0.2098, 0.0449], ["O", 0.4073, 0.5106, 0.9376], ["Si", 0.9854, 0.752, 0.7652], ["Sc", 0.2315, 0.178, 0.6373], ["O", 0.6604, 0.5682, 0.8469], ["O", 0.383, 0.9879, 0.9714], ["Sc", 0.2154, 0.9418, 0.3712], ["Sc", 0.5038, 0.8783, 0.8943], ["O", 0.3216, 0.1443, 0.305], ["Sc", 0.754, 0.3887, 0.4912], ["O", 0.6207, 0.9981, 0.5919], ["Sc", 0.2799, 0.6721, 0.8045], ["Si", 0.3994, 0.4127, 0.8264], ["Sc", 0.2014, 0.9342, 0.9105], ["Sc", 0.0304, 0.3438, 0.4999], ["O", 0.7368, 0.1341, 0.0344], ["Sc", 0.4017, 0.794, 0.5742], ["O", 0.0274, 0.9524, 0.0005], ["O", 0.9484, 0.6099, 0.8012], ["Si", 0.5633, 0.1111, 0.6681], ["O", 0.8746, 0.979, 0.3938], ["O", 0.8176, 0.884, 0.1287], ["Si", 0.1962, 0.6319, 0.274], ["O", 0.5214, 0.3255, 0.8459], ["Sc", 0.6143, 0.2619, 0.0197], ["O", 0.8896, 0.8446, 0.8205], ["O", 0.5771, 0.0518, 0.3416], ["Sc", 0.9325, 0.8611, 0.2792], ["Sc", 0.6898, 0.3848, 0.7638], ["O", 0.5075, 0.0585, 0.7918], ["O", 0.2642, 0.7662, 0.2901], ["O", 0.9001, 0.1275, 0.8648], ["Sc", 0.4805, 0.197, 0.4134], ["Sc", 0.8528, 0.5433, 0.9468], ["O", 0.4768, 0.6447, 0.515], ["Sc", 0.0417, 0.4398, 0.7587], ["O", 0.6815, 0.2065, 0.6922], ["O", 0.7474, 0.6054, 0.093], ["Sc", 0.6899, 0.7634, 0.1685], ["O", 0.3082, 0.7722, 0.9558], ["O", 0.1023, 0.5058, 0.5866], ["O", 0.9791, 0.5865, 0.0735], ["O", 0.2948, 0.3051, 0.7998], ["Sc", 0.1262, 0.4971, 0.0229], ["Sc", 0.2971, 0.5191, 0.5465], ["O", 0.4952, 0.5942, 0.2008], ["O", 0.8586, 0.0195, 0.6238], ["O", 0.5953, 0.402, 0.135], ["O", 0.0934, 0.9714, 0.2306], ["O", 0.0503, 0.6306, 0.2974], ["Sc", 0.7494, 0.09, 0.4653], ["O", 0.0717, 0.265, 0.3428], ["O", 0.6503, 0.2483, 0.4348], ["O", 0.4024, 0.5059, 0.7087], ["Sc", 0.3696, 0.0799, 0.1368], ["Sc", 0.575, 0.5607, 0.0126], ["O", 0.3984, 0.9192, 0.4363], ["O", 0.69, 0.7386, 0.6039], ["O", 0.2072, 0.0914, 0.052], ["O", 0.2461, 0.5258, 0.3668], ["O", 0.2562, 0.695, 0.605], ["Sc", 0.0214, 0.6422, 0.4881], ["O", 0.8121, 0.7107, 0.3151], ["Sc", 0.5734, 0.6187, 0.6923], ["Sc", 0.3768, 0.7344, 0.1249], ["O", 0.2401, 0.0576, 0.7817], ["Sc", 0.7471, 0.8869, 0.6987], ["O", 0.6512, 0.4778, 0.6086], ["Sc", 0.8837, 0.553, 0.2293], ["O", 0.6802, 0.9106, 0.8628], ["O", 0.8724, 0.2381, 0.5061], ["O", 0.2524, 0.326, 0.5056], ["Sc", 0.8802, 0.2506, 0.9912], ["O", 0.4296, 0.9132, 0.2017], ["O", 0.9953, 0.1639, 0.1278], ["Sc", 0.83, 0.9713, 0.9595], ["O", 0.4573, 0.7672, 0.7486], ["O", 0.4471, 0.3696, 0.3219], ["O", 0.0659, 0.8286, 0.4184], ["O", 0.1261, 0.7916, 0.8015], ["Si", 0.5014, 0.922, 0.3318], ["O", 0.4466, 0.1688, 0.5924], ["O", 0.2365, 0.6002, 0.1385], ["Sc", 0.8882, 0.1922, 0.6972], ["O", 0.1502, 0.3583, 0.1564], ["O", 0.5941, 0.8084, 0.3335], ["Sc", 0.9993, 0.9463, 0.5359], ["O", 0.1616, 0.0385, 0.5209], ["O", 0.9667, 0.7669, 0.6178], ["O", 0.0667, 0.2593, 0.6656], ["Si", 0.08, 0.0433, 0.1043], ["O", 0.6591, 0.4992, 0.3514], ["O", 0.9031, 0.3653, 0.1845], ["Sc", 0.3802, 0.1519, 0.8763], ["O", 0.8628, 0.3811, 0.7069]]}, "run_times": ["r²SCAN and HSE06 on the channel's crystal in our DFT code (8 atoms): 26 s on 16 vCPUs (Intel Xeon).", "melt and quench of the insulator on the channel with PET-MAD, 10 runs (221 atoms): 1,011 to 1,446 s each on 16 vCPUs (AMD EPYC).", "r²SCAN relaxation of the stack in our DFT code, 10 runs (221 atoms): 116 to 209 s each on 16 vCPUs (Intel Xeon).", "melt, quench and vibrations of the glass with PET-MAD, on its energy's gradient, 6 runs (104 atoms): 3,682 to 3,884 s each on 4 vCPUs (AMD EPYC).", "r²SCAN relaxation of the glass in our DFT code, 6 runs (104 atoms): 75 to 709 s each on 16 vCPUs (AMD EPYC, Intel Xeon).", "levels of the glass in our DFT code, once with HSE06 and twice with dielectric-dependent PBE0, 6 runs (104 atoms): 273 to 577 s each on 16 vCPUs (AMD EPYC, Intel Xeon)."]}